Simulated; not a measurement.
{"material": "amorphous SiO₂/largely crystalline HfO₂ with an oxide layer of 50% Al and 50% Ba", "family": "dipole layers between amorphous silica and largely crystalline hafnia", "design": {"dopant": "Ba", "codopant": "Al", "share": 50}, "added_cations_1e14_per_cm2": {"Al": 3.63, "Ba": 3.63}, "method": "Learned potentials made this structure. NEP89 quenched the two films, and PET-MAD relaxed them, and then, with every mass set to 25 u, melted the middle of the stack at 5000 K, held it at 3200 K for 4.5 ps, cooled it to 1400 K in 9 ps and then to 100 K, and relaxed it. r²SCAN at 500 eV (PAW, Γ point, dipole correction) then relaxed it for up to 12 steps, towards 0.12 eV/Å. Atoms tagged 0 stayed where the potentials put them, and those tagged 2 moved as one body. The undoped stacks' and crystalline oxides' values were calculated beforehand in the DFT code, with the same PAW files. A threshold shift is the vacuum step of a blank, which is the same stack with a layer of HfO₂, less this stack's.", "check_against_measurements": "This method missed its check: for six elements, differences between mean shifts were 0.32 V off, where 0.25 was allowed and predicting no change gives 0.44. That supports a large change's direction, and not its size. The other quantities are unchecked. Measured with Al alone, in other stacks: +40 mV for each 10¹⁴/cm² (Suarez-Segovia et al., IEEE Electron Device Letters), and +0.12 V for 0.56 nm of its oxide (Zheng et al., IEEE Transactions on Electron Devices, 2022). No measured shift was compared for Ba.", "limits": "There is no silicon channel, gate metal or fixed charge, and the layer was put at the interface by hand. The potentials have no explicit long-range electrostatics. PET-MAD's energies favour large dipoles more than r²SCAN's do, so it probably exaggerates differences between layers. The slab's free faces can set its gap. The melt's height is fixed by an assumed volume for each oxide, which the added thickness mostly repeats.", "note": "This is one small glass. Its step scatters from glass to glass by 0.6 to 1.2 V, depending on the layer, so only the mean of many is a prediction. A state's shares are as the DFT code divides it among the atoms, and another division would give other shares.", "zero_of_the_shifts": "The blank only adds HfO₂ to HfO₂, which should shift nothing, yet its vacuum step lies 0.26 ± 0.05 V from that of the stack with no layer, for an unknown cause. So the zero of these shifts is unsure by about that much, and those from the blank were mostly more negative than the measured ones.", "threshold_shift_of_all_cells_V": {"mean": -0.695, "standard_error": 0.081, "cells": 128, "mean_from_the_stack_with_no_layer": -0.43}, "r2SCAN": {"vacuum_step_hafnia_less_silica_eV": -1.913, "slab_gap_eV": 3.697, "highest_filled_state_shares": {"O": 0.94, "Si": 0.05, "Hf": 0.0, "Al": 0.0, "Ba": 0.01}, "lowest_empty_state_shares": {"O": 0.4, "Si": 0.0, "Hf": 0.6, "Al": 0.0, "Ba": 0.0}, "threshold_shift_V": 0.485, "largest_force_left_eV_per_angstrom": 0.098, "dopants": {"Al": {"effective_coordination_number": 4.2, "oxygen_bond_angstrom": 1.8, "share_of_its_oxygens_on_Si": 0.12, "share_of_its_oxygens_on_Hf": 0.81}, "Ba": {"effective_coordination_number": 5.43, "oxygen_bond_angstrom": 2.716, "share_of_its_oxygens_on_Si": 0.65, "share_of_its_oxygens_on_Hf": 0.3}}, "Si_O_Si_bridges": 44, "oxygens_on_one_Si": 8, "O_O_bonds": 0}, "structure_from_the_learned_potentials": {"cell_angstrom": [10.5, 10.5, 29.0], "elements": "O Si Si Si O O O Si O O O Si Si O Si O Si Si Si O Si O O Si O O O Si Si O O O O O Si O O Si O O Si O O O O Si O O Si O O O O Si O Si O O O Si Si O O Si O O O O O O O O O O O O O O O Hf O O O Hf O O O Hf O O Hf O Hf O O O O Hf O O O Hf O O Hf O O Hf Hf Hf O O O Hf O Hf O O O O O Hf Hf Hf Hf O O O Hf Hf O O Hf O O O Hf Hf Hf O Hf O O O O Al O Ba Al O Al O O Ba O O O Ba Al O O Ba", "tags": "001111000001101110010001101001100011101001111100110101001111100011011110122121111112121212212111211222211221211221212212121221111222122211212221111111111111111111", "positions_angstrom": [[3.377, 3.662, 5.857], [4.443, 4.417, 6.841], [7.239, 6.656, 9.038], [4.317, 2.007, 11.78], [9.616, 5.91, 11.443], [2.018, 7.682, 12.676], [4.053, 10.207, 8.306], [3.452, 9.07, 7.303], [10.32, 10.194, 5.67], [0.429, 7.787, 6.954], [9.6, 4.135, 7.168], [3.557, 7.856, 13.311], [5.034, 10.08, 9.655], [0.727, 4.237, 5.213], [0.39, 4.646, 14.033], [4.493, 0.668, 10.774], [0.537, 7.72, 13.348], [1.226, 7.245, 8.302], [0.24, 4.218, 8.287], [1.63, 4.197, 13.049], [5.361, 7.169, 6.785], [0.87, 9.965, 8.125], [9.397, 2.346, 5.18], [9.798, 7.339, 10.692], [0.758, 1.227, 9.946], [4.699, 8.564, 6.398], [8.338, 1.74, 10.229], [9.644, 3.925, 5.581], [10.428, 0.563, 8.8], [0.341, 8.688, 14.619], [9.186, 10.104, 9.331], [4.219, 6.012, 6.718], [7.773, 5.666, 7.813], [6.551, 6.678, 5.793], [1.562, 3.189, 11.718], [4.599, 3.343, 10.869], [9.956, 3.811, 9.591], [0.819, 9.331, 6.625], [5.059, 1.964, 13.181], [2.749, 7.837, 8.14], [1.814, 3.294, 6.06], [8.56, 7.424, 9.617], [2.648, 2.002, 12.057], [3.878, 9.404, 13.206], [7.409, 5.814, 13.252], [4.949, 6.98, 10.774], [6.019, 4.172, 6.448], [0.948, 5.666, 8.398], [7.922, 0.15, 10.212], [6.555, 10.415, 9.277], [9.992, 1.498, 7.547], [10.106, 8.232, 12.069], [1.41, 1.772, 5.649], [3.697, 4.305, 9.913], [2.364, 9.515, 6.174], [7.235, 5.285, 6.303], [4.603, 7.012, 12.348], [2.155, 3.975, 10.408], [0.634, 7.697, 9.79], [9.244, 2.947, 10.748], [8.511, 5.115, 12.394], [4.112, 3.984, 8.365], [5.928, 7.349, 8.313], [10.37, 1.303, 5.966], [6.433, 6.34, 10.44], [0.011, 2.728, 11.781], [1.483, 3.366, 7.658], [7.641, 10.054, 11.639], [4.74, 8.577, 10.302], [8.1, 3.866, 11.446], [3.904, 5.91, 10.113], [8.346, 4.826, 5.187], [8.577, 1.596, 20.091], [3.471, 5.455, 22.003], [10.469, 0.204, 22.0], [0.324, 6.279, 14.105], [6.969, 7.982, 21.813], [3.637, 9.921, 18.16], [10.392, 4.144, 17.96], [3.638, 8.346, 19.527], [5.235, 6.901, 20.125], [1.572, 4.095, 19.932], [1.566, 6.414, 16.641], [10.47, 3.981, 23.388], [1.822, 9.464, 19.885], [8.718, 2.687, 23.76], [7.038, 4.381, 18.081], [1.72, 1.318, 22.282], [7.008, 7.057, 18.157], [5.219, 7.94, 23.768], [3.471, 3.98, 23.385], [8.768, 9.378, 19.452], [5.222, 1.317, 22.282], [8.718, 4.104, 19.939], [5.249, 4.105, 19.881], [1.563, 1.741, 16.632], [3.468, 2.729, 21.799], [8.547, 0.557, 17.878], [5.179, 1.604, 20.223], [1.724, 5.128, 23.819], [3.47, 0.202, 21.997], [8.72, 6.573, 22.3], [1.719, 2.687, 23.753], [3.733, 1.845, 18.167], [1.591, 5.56, 18.451], [8.72, 10.384, 23.816], [10.471, 5.457, 22.007], [8.674, 5.587, 18.556], [10.469, 9.237, 23.395], [1.9, 0.514, 18.253], [5.172, 5.392, 16.342], [5.22, 2.686, 23.754], [10.462, 2.732, 21.801], [0.15, 7.705, 16.378], [5.22, 5.126, 23.818], [0.135, 8.46, 19.659], [10.461, 7.984, 21.814], [8.717, 7.941, 23.775], [10.347, 6.835, 18.471], [6.969, 2.73, 21.8], [6.026, 8.031, 15.686], [8.719, 1.32, 22.285], [6.937, 2.871, 19.672], [5.222, 6.569, 22.296], [6.971, 3.979, 23.388], [8.549, 6.769, 20.212], [5.51, 9.488, 19.599], [1.823, 1.608, 20.056], [7.073, 8.27, 19.814], [3.47, 9.236, 23.392], [6.972, 5.456, 22.005], [1.721, 10.382, 23.813], [10.388, 2.88, 19.749], [5.219, 10.382, 23.814], [1.717, 7.941, 23.767], [8.722, 5.128, 23.82], [5.254, 5.55, 18.406], [3.432, 3.092, 19.722], [6.97, 9.235, 23.394], [1.941, 6.915, 19.941], [1.72, 6.57, 22.296], [6.971, 0.202, 22.0], [3.468, 7.98, 21.811], [6.65, 1.266, 18.202], [8.816, 6.685, 16.394], [5.0, 0.564, 18.747], [3.382, 4.608, 18.22], [6.271, 10.039, 13.653], [7.479, 7.872, 16.573], [10.404, 1.362, 18.409], [4.61, 7.071, 16.066], [4.062, 7.251, 17.832], [3.515, 7.168, 14.754], [7.298, 4.248, 15.22], [9.402, 4.28, 13.558], [0.631, 3.878, 15.418], [8.913, 2.041, 16.499], [1.992, 9.949, 11.142], [0.052, 2.705, 16.67], [8.2, 9.457, 16.755], [0.566, 9.249, 17.674], [3.27, 3.276, 15.493]]}, "structure_after_r2SCAN": {"cell_angstrom": [10.5, 10.5, 29.0], "elements": "O Si Si Si O O O Si O O O Si Si O Si O Si Si Si O Si O O Si O O O Si Si O O O O O Si O O Si O O Si O O O O Si O O Si O O O O Si O Si O O O Si Si O O Si O O O O O O O O O O O O O O O Hf O O O Hf O O O Hf O O Hf O Hf O O O O Hf O O O Hf O O Hf O O Hf Hf Hf O O O Hf O Hf O O O O O Hf Hf Hf Hf O O O Hf Hf O O Hf O O O Hf Hf Hf O Hf O O O O Al O Ba Al O Al O O Ba O O O Ba Al O O Ba", "tags": "001111000001101110010001101001100011101001111100110101001111100011011110122121111112121212212111211222211221211221212212121221111222122211212221111111111111111111", "positions_angstrom": [[3.377, 3.662, 5.857], [4.443, 4.417, 6.841], [7.252, 6.672, 9.018], [4.327, 2.064, 11.753], [9.6, 5.991, 11.382], [2.087, 7.756, 12.56], [4.053, 10.207, 8.306], [3.452, 9.07, 7.303], [10.32, 10.194, 5.67], [0.429, 7.787, 6.954], [9.6, 4.135, 7.168], [3.611, 7.975, 13.218], [5.062, 10.121, 9.634], [0.727, 4.237, 5.213], [0.474, 4.787, 13.921], [4.531, 0.736, 10.744], [0.614, 7.842, 13.242], [1.226, 7.245, 8.302], [0.24, 4.218, 8.287], [1.674, 4.339, 12.898], [5.361, 7.169, 6.785], [0.87, 9.965, 8.125], [9.397, 2.346, 5.18], [9.783, 7.422, 10.642], [0.742, 1.263, 9.934], [4.699, 8.564, 6.398], [8.341, 1.745, 10.291], [9.644, 3.925, 5.581], [10.428, 0.563, 8.8], [0.483, 8.845, 14.491], [9.186, 10.12, 9.322], [4.219, 6.012, 6.718], [7.773, 5.666, 7.813], [6.551, 6.678, 5.793], [1.577, 3.239, 11.652], [4.616, 3.418, 10.881], [9.946, 3.823, 9.591], [0.819, 9.331, 6.625], [5.052, 2.038, 13.168], [2.749, 7.837, 8.14], [1.814, 3.294, 6.06], [8.552, 7.497, 9.563], [2.662, 2.059, 12.025], [3.906, 9.526, 13.08], [7.414, 5.883, 13.2], [4.99, 7.02, 10.744], [6.019, 4.172, 6.448], [0.948, 5.666, 8.398], [7.919, 0.164, 10.19], [6.57, 10.476, 9.233], [9.992, 1.498, 7.547], [10.136, 8.321, 12.0], [1.41, 1.772, 5.649], [3.715, 4.353, 9.894], [2.364, 9.515, 6.174], [7.235, 5.285, 6.303], [4.654, 7.073, 12.32], [2.167, 3.99, 10.328], [0.634, 7.731, 9.762], [9.256, 2.966, 10.76], [8.524, 5.196, 12.344], [4.112, 3.984, 8.365], [5.928, 7.349, 8.313], [10.37, 1.303, 5.966], [6.469, 6.358, 10.431], [0.033, 2.761, 11.786], [1.483, 3.366, 7.658], [7.637, 9.995, 11.583], [4.792, 8.621, 10.28], [8.124, 3.902, 11.456], [3.927, 5.954, 10.098], [8.346, 4.826, 5.187], [8.772, 1.812, 19.92], [3.684, 5.7, 21.838], [10.683, 0.449, 21.835], [0.414, 6.417, 14.024], [7.182, 8.228, 21.648], [3.866, 10.128, 17.998], [10.613, 4.304, 17.808], [3.855, 8.573, 19.375], [5.444, 7.131, 19.976], [1.766, 4.306, 19.806], [1.747, 6.524, 16.492], [10.684, 4.226, 23.224], [2.039, 9.693, 19.735], [8.932, 2.933, 23.596], [7.232, 4.588, 17.935], [1.933, 1.563, 22.118], [7.194, 7.255, 18.008], [5.432, 8.185, 23.604], [3.684, 4.225, 23.221], [8.993, 9.584, 19.301], [5.435, 1.562, 22.118], [8.931, 4.314, 19.774], [5.46, 4.325, 19.743], [1.747, 1.904, 16.472], [3.682, 2.974, 21.635], [8.734, 0.751, 17.752], [5.378, 1.828, 20.057], [1.937, 5.373, 23.655], [3.683, 0.447, 21.832], [8.933, 6.818, 22.135], [1.932, 2.932, 23.589], [3.945, 2.054, 17.995], [1.794, 5.745, 18.327], [8.934, 10.629, 23.652], [10.684, 5.702, 21.843], [8.871, 5.8, 18.402], [10.682, 9.482, 23.231], [2.115, 0.714, 18.087], [5.334, 5.59, 16.218], [5.433, 2.931, 23.59], [10.676, 2.978, 21.637], [0.356, 7.833, 16.233], [5.434, 5.372, 23.654], [0.374, 8.664, 19.486], [10.674, 8.229, 21.649], [8.93, 8.186, 23.61], [10.557, 7.011, 18.332], [7.182, 2.976, 21.636], [6.175, 8.213, 15.559], [8.933, 1.566, 22.121], [7.142, 3.103, 19.508], [5.435, 6.814, 22.132], [7.185, 4.225, 23.223], [8.746, 6.988, 20.05], [5.731, 9.717, 19.449], [2.04, 1.832, 19.887], [7.291, 8.492, 19.646], [3.683, 9.481, 23.227], [7.185, 5.701, 21.84], [1.934, 10.628, 23.649], [10.6, 3.074, 19.578], [5.432, 10.628, 23.65], [1.93, 8.186, 23.602], [8.935, 5.374, 23.656], [5.454, 5.763, 18.271], [3.643, 3.301, 19.56], [7.183, 9.48, 23.23], [2.136, 7.146, 19.797], [1.933, 6.815, 22.132], [7.184, 0.448, 21.835], [3.681, 8.226, 21.647], [6.839, 1.494, 18.033], [8.995, 6.871, 16.27], [5.212, 0.783, 18.585], [3.586, 4.816, 18.107], [6.302, 10.145, 13.594], [7.648, 8.057, 16.423], [10.614, 1.506, 18.281], [4.757, 7.254, 15.934], [4.239, 7.457, 17.698], [3.589, 7.374, 14.696], [7.386, 4.332, 15.165], [9.47, 4.424, 13.508], [0.788, 4.016, 15.28], [9.1, 2.208, 16.371], [2.054, 9.995, 11.036], [0.24, 2.859, 16.523], [8.334, 9.649, 16.656], [0.82, 9.389, 17.513], [3.432, 3.411, 15.277]]}, "run_times": ["melt and quench of 2 cells with the learned potential PET-MAD, 64 runs (162 atoms): 2,515 to 5,271 s each on 4 vCPUs (AMD EPYC, Intel Xeon).", "r²SCAN relaxation, 128 runs (162 atoms): 84 to 915 s each on 16 vCPUs (AMD EPYC, Intel Xeon).", "HSE06 single point, 4 runs (162 atoms): 379 to 1,149 s each on 16 vCPUs (AMD EPYC, Intel Xeon)."]}